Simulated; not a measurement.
{"formula": "Sr2Pt2Ga", "space_group": "C2/c", "property": "electric field gradients and quadrupole couplings", "method": {"name": "r²SCAN", "program": "dft", "known_error": "These runs use's own PAW data, which differ from the ground state's."}, "notes": ["The gradients are for atoms at rest. Vzz is the tensor's principal value of largest size. A coupling is the size of eQVzz/h, for the isotope's tabulated quadrupole moment Q (Stone, IAEA, INDC(NDS)-0833, 2021).", "Spin–orbit coupling is left out, which can move the gradients at and beside Pt. In our tests it moved some heavy elements' by next to nothing, and Bi's in Bi₂Se₃ by over half.", "We haven't compared a gradient at Pt with measurement, so the known error doesn't cover it."], "caution": "Some of these results are doubtful; see the notes after them.", "structure": {"cell": {"a": 10.024, "b": 5.977, "c": 8.005, "beta": 101.7}, "sites": [["Sr", "8f", 0.1497, 0.1331, 0.1482], ["Pt", "8f", 0.129, 0.3681, 0.5032], ["Ga", "4e", 0, 0.6137, 0.25]], "relaxed_in": "r²SCAN", "starting_structure": "a calculated one, made by putting other elements into a structure from the Materials Project or the Crystallography Open Database and relaxing it with the learned potential PET-OMat"}, "values": {"sites": {"Sr": {"Vzz_1e21_V_per_m2": 7.65, "asymmetry": 0.9, "isotope": "87Sr", "quadrupole_coupling_size_MHz": 56.4, "highest_NQR_line_MHz": 8.76}, "Pt": {"Vzz_1e21_V_per_m2": 32.9, "asymmetry": 0.86, "Vzz_axis": "at 88° to its shortest bond (to Ga)"}, "Ga": {"Vzz_1e21_V_per_m2": -4.11, "asymmetry": 0.26, "isotope": "69Ga", "quadrupole_coupling_size_MHz": 17.0, "highest_NQR_line_MHz": 8.6}}}, "ground_state": {"method": "r²SCAN", "program": "dft", "energy_above_hull_meV_per_atom": 0, "magnetic_order": "none"}, "notes_on_the_results": {"notes": ["By Löwdin's projections in the DFT code, Pt's d orbitals hold 9.08 electrons, and dxy + dx²−y² − (dxz + dyz)/2 − dz² is −0.14, with z along the axis of Vzz. These counts move charge from anions to cations, so they compare only between sites with like neighbours, and to about 0.03 electron. A positive imbalance makes Vzz more positive, but uneven p orbitals, which aren't counted, often outweigh it.", "The gradient at Pt is what is left of large parts that cancel.", "At Sr and Ga, a coarser mesh of k-points may change the gradient by up to a quarter, or by 0.04 × 10²¹ V/m² where it is small.", "Where the asymmetry is near 1, Vzz's sign and axis say little."]}, "run_times": {"this_property": ["r²SCAN single point with electric field gradients (10 atoms, 1,680 k-points): 97 s on 16 vCPUs (Intel Xeon).", "r²SCAN single point with electric field gradients on a coarser k-mesh as a check (10 atoms, 784 k-points): 3.4 min on 4 vCPUs (Intel Xeon).", "r²SCAN single point (10 atoms, 405 k-points): 18 s on 16 vCPUs (AMD EPYC).", "Together these used 44 vCPU-minutes."]}}